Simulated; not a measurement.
{"formula": "RbK(NH2)2", "space_group": "Pm", "property": "electric field gradients and quadrupole couplings", "method": {"name": "r²SCAN+rVV10", "program": "dft", "known_error": "In our tests on 74 crystals, 83 quadrupole couplings of various elements lay typically 10% from the measured ones, and within 25% four times in five, though small ones can be far off."}, "notes": ["The gradients are for atoms at rest. Vzz is the tensor's principal value of largest size. A coupling is the size of eQVzz/h, for the isotope's tabulated quadrupole moment Q (Stone, IAEA, INDC(NDS)-0833, 2021). A site's number counts its element's sites in the structure's order.", "Our tests had no ²H, and no ¹⁴N in a molecule. Where water or a CH₃, NH₃ or NH₄ group turns, a measured coupling is an average, and can be far smaller.", "The remaining notes are on the crystal's structure and ground state.", "The gap in r²SCAN+rVV10 is typically 20 to 30% too narrow, by our tests."], "caution": "Some of these results are doubtful; see the notes after them.", "structure": {"cell": {"a": 4.665, "b": 3.801, "c": 6.24, "beta": 96.82}, "sites": [["Rb", "1a", 0, 0, 0], ["K", "1b", 0.4323, 0.5, 0.6129], ["N", "1a", 0.9373, 0, 0.5371], ["N", "1b", 0.496, 0.5, 0.0741], ["H", "2c", 0.5328, 0.2924, 0.1785], ["H", "2c", 0.9028, 0.2075, 0.4323]], "relaxed_in": "r²SCAN+rVV10", "starting_structure": "a calculated one from the Open Quantum Materials Database"}, "values": {"sites": {"Rb": {"Vzz_1e21_V_per_m2": -0.97, "asymmetry": 0.72, "isotope": "87Rb", "quadrupole_coupling_size_MHz": 3.14, "highest_NQR_line_MHz": 1.7}, "K": {"Vzz_1e21_V_per_m2": -0.21, "asymmetry": 0.32, "isotope": "39K", "quadrupole_coupling_size_MHz": 0.308, "highest_NQR_line_MHz": 0.157}, "N1": {"Vzz_1e21_V_per_m2": -7.24, "asymmetry": 0.86, "Vzz_axis": "at 90° to the line to its nearest atom, an H", "isotope": "14N", "quadrupole_coupling_size_MHz": 3.58, "highest_NQR_line_MHz": 3.45}, "N2": {"Vzz_1e21_V_per_m2": -8.1, "asymmetry": 0.68, "Vzz_axis": "at 89° to the line to its nearest atom, an H", "isotope": "14N", "quadrupole_coupling_size_MHz": 4.0, "highest_NQR_line_MHz": 3.68}, "H1": {"Vzz_1e21_V_per_m2": 3.78, "asymmetry": 0.13, "isotope": "2H", "quadrupole_coupling_size_MHz": 0.261, "highest_NQR_line_MHz": 0.204}, "H2": {"Vzz_1e21_V_per_m2": 3.78, "asymmetry": 0.13, "isotope": "2H", "quadrupole_coupling_size_MHz": 0.261, "highest_NQR_line_MHz": 0.204}}}, "ground_state": {"method": "r²SCAN+rVV10", "program": "dft", "energy_above_hull_meV_per_atom": 6, "magnetic_order": "none"}, "notes_on_the_results": {"notes": ["By Löwdin's projections, N1's p orbital along the axis of Vzz holds 1.83 electrons, and the two across it 1.38 each on average; N2's p orbital along the axis of Vzz holds 1.85 electrons, and the two across it 1.38 each on average. These counts move charge from anions to cations, so they compare only between sites with like neighbours, and to about 0.03 electron. In our tests such counts followed large changes of a gradient, but not always those of about 10%.", "Where the asymmetry is near 1, Vzz's sign and axis say little."]}, "run_times": {"this_property": ["r²SCAN+rVV10 single point with electric field gradients (8 atoms, 336 k-points): 8 s on 4 vCPUs (AMD EPYC).", "r²SCAN+rVV10 single point (8 atoms, 336 k-points): 11 s on 4 vCPUs (AMD EPYC).", "Together these used 76 vCPU-seconds."]}}